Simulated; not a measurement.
{"formula": "Cu3V2O8", "space_group": "P-1", "property": "band gap and magnetic moments under pressure", "method": {"name": "r²SCAN, from cells of slightly less and more volume with the shape and atoms relaxed, at 0 K", "program": "dft", "known_error": "In our tests of r²SCAN on nine mostly stiff crystals without moments, the gap's dE/d ln V was on average 1.0 eV from the measured one and its dE/dP 7 meV per GPa, though a soft crystal's error per GPa can be many times that, and those tests say nothing of a magnet's slopes."}, "notes": ["The remaining notes are on the crystal's structure and ground state.", "r²SCAN can choose the wrong magnetic order, or give one to a crystal that really has none."], "caution": "Some of these results are doubtful; see the notes after them.", "structure": {"cell": {"a": 5.078, "b": 5.416, "c": 6.501, "alpha": 69.47, "beta": 87.89, "gamma": 68.83}, "sites": [["Cu", "1a", 0, 0, 0], ["Cu", "2i", 0.2638, 0.1873, 0.3289], ["V", "2i", 0.3667, 0.3421, 0.7853], ["O", "2i", 0.1373, 0.6696, 0.6519], ["O", "2i", 0.2282, 0.1975, 0.0325], ["O", "2i", 0.3105, 0.6444, 0.167], ["O", "2i", 0.3796, 0.1396, 0.6221]], "relaxed_in": "r²SCAN", "starting_structure": "a measured one from the Crystallography Open Database"}, "values": {"gap_slope_with_pressure_meV_per_GPa": null, "gap_slope_with_log_volume_eV": null, "least_direct_gap_slope_with_log_volume_eV": 2.06, "log_moment_slope_with_log_volume": 0.11, "hydrostatic_bulk_modulus_GPa": 48.0}, "measured": ["Measured: bulk modulus 52 GPa (high-pressure synchrotron X-ray diffraction)."], "ground_state": {"method": "r²SCAN", "program": "dft", "energy_above_hull_meV_per_atom": 7, "band_gap_eV": 1.13, "magnetic_order": "antiferromagnetic"}, "notes_on_the_results": {"notes": ["With 2% less and more volume (steps of 0.02 in ln V), and the shape and atoms relaxed, in the same magnetic order, the pressure changes by +1.15 and −0.77 GPa, which is a bulk modulus of 48.0 GPa. Each 1% of volume changes a by 0.12%, b by 0.66% and c by 0.09%, and the angles too.", "The r²SCAN gap changes by −37 meV when squeezed and by +23 meV when stretched. Those make no single slope, as the top of the valence bands moves to another k-point when squeezed. The squeezed side alone gives a dE/d ln V of 1.84 eV and the stretched side 1.15, and neither counts as a result.", "The least direct gap changes by −44 meV when squeezed and by +38 meV when stretched, so its dE/d ln V is 2.06 eV and its dE/dP is −43.0 meV per GPa.", "The integral of the spin density's size, which is 0.22 μB per atom, changes by −0.21% when squeezed and by +0.23% when stretched, so d ln m/d ln V is 0.11.", "The remaining notes are on the crystal's structure and ground state.", "Another structure of this formula, a measured one (COD 9015127) in space group P2_1/c, lies 5 meV per atom below the crystal.", "Without a U, the gap in r²SCAN of a compound with moments on an open d shell can be several times too narrow."]}, "run_times": {"this_property": ["r²SCAN relaxation in a fixed cell, 11 runs (26 atoms, 140 k-points, spin-polarised): from 2.0 min (6 steps) to 7.0 min (7 steps) on 16 vCPUs, summing to 49 min.", "r²SCAN single point with band energies, 3 runs (26 atoms, 140 k-points, spin-polarised): from 31 s (bands at 61 k-points) to 79 s (bands at 68 k-points) on 16 vCPUs (AMD EPYC), summing to 2.7 min.", "Together these used 14 vCPU-hours."]}}